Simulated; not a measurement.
{"formula": "LaYIr2Al", "space_group": "Imm2", "property": "Mössbauer parameters", "of": {"nucleus": "193Ir"}, "method": {"name": "r²SCAN", "program": "dft", "known_error": "These runs use's own PAW data, which differ from the ground state's."}, "notes": ["Spin–orbit coupling is left out, which can move the gradients at and beside Ir. In our tests it moved some heavy elements' by next to nothing, and Bi's in Bi₂Se₃ by over half.", "Where the asymmetry is near 1, the signs and Vzz's axis say little."], "values": {"sites": {"Ir": {"isomer_shift_mm_per_s": 1.4, "quadrupole_splitting_mm_per_s": -6.15, "Vzz_1e21_V_per_m2": -35.5, "asymmetry": 0.89, "Vzz_axis": "at 55° to its shortest bond (to Al)"}}}, "structure": {"cell": {"a": 4.143, "b": 5.871, "c": 8.741}, "sites": [["La", "2a", 0, 0, 0], ["Y", "2a", 0, 0, 0.3929], ["Ir", "4d", 0, 0.2537, 0.6989], ["Al", "2b", 0, 0.5, 0.1974]], "relaxed_in": "r²SCAN", "starting_structure": "a calculated one from the Open Quantum Materials Database"}, "ground_state": {"method": "r²SCAN", "program": "dft", "energy_above_hull_meV_per_atom": 28, "magnetic_order": "none"}, "notes_on_the_results": {"notes": ["The parameters are for atoms at rest. Velocities are for the γ ray of 73 keV. The splitting has the sign of eQVzz, for the ground level's tabulated quadrupole moment Q of +751 mb (Stone, IAEA, INDC(NDS)-0833, 2021).", "By Löwdin's projections in the DFT code, Ir's d orbitals hold 8.15 electrons, and dxy + dx²−y² − (dxz + dyz)/2 − dz² is +0.10, with z along the axis of Vzz. These counts move charge from anions to cations, so they compare only between sites with like neighbours, and to about 0.03 electron. A positive imbalance makes Vzz more positive, but uneven p orbitals, which aren't counted, often outweigh it.", "The isomer shift is against Ir metal, from the density at the nucleus by a straight line that is fitted to the measured shifts of 7 sites. So few sites make the known error itself unsure, and five of them are complex ions, which we calculated in salts of our own choice."]}, "run_times": {"this_property": ["r²SCAN single point with electric field gradients (5 atoms, 4,000 k-points): 1.7 min on 4 vCPUs (Intel Xeon).", "r²SCAN single point with electric field gradients on a coarser k-mesh as a check (5 atoms, 1,728 k-points): 56 s on 4 vCPUs (Intel Xeon).", "r²SCAN single point (5 atoms, 864 k-points): 30 s on 4 vCPUs (AMD EPYC).", "Together these used 13 vCPU-minutes."]}}